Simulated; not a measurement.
{"formula": "Ba2Ni2CuN2", "space_group": "Cmce", "property": "altermagnetism and spin splitting", "method": {"name": "r²SCAN", "program": "dft", "known_error": "Its classing of a given order agreed with a second analysis for all 137 antiferromagnets in our tests, so it is as sure as the calculated order and structure."}, "caution": "The crystal's structure or ground state is in some doubt; see the notes after the results.", "values": {"is_altermagnet": false, "largest_spin_moment_within_a_sphere_μB": 0.47}, "structure": {"cell": {"a": 7.117, "b": 10.324, "c": 7.498}, "sites": [["Ba", "8f", 0, 0.1669, 0.411], ["Ni", "8e", 0.25, 0.4215, 0.25], ["Cu", "4a", 0, 0, 0], ["N", "8f", 0, 0.0746, 0.768]], "relaxed_in": "r²SCAN", "starting_structure": "a calculated one, made by putting other elements into a structure from the Materials Project or the Crystallography Open Database and relaxing it with the learned potential PET-OMat"}, "ground_state": {"method": "r²SCAN", "program": "dft", "energy_above_hull_meV_per_atom": 53, "magnetic_order": "antiferromagnetic"}, "notes_on_the_results": {"notes": ["In the calculated order, spins are parallel out to 4.08 Å, and opposed in all of the Ni–Ni pairs at 5.16 Å and in none at 5.42 Å. The real crystal's pattern can be another.", "It isn't an altermagnet, since a translation takes one spin's atoms to the other's, which makes the two spins' bands the same at every k-point. None of the orders that were searched is one.", "The remaining notes are on the crystal's structure and ground state.", "DFT often gives a metal weak moments that the real one lacks, so this one's may not be real.", "Without a U, r²SCAN may turn an insulating nitride with moments into a metal: in our tests HSE06 opened a gap of over 0.3 eV in 12 of 40 such metals."]}}